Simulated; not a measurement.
{"formula": "La2Hf2O5S2", "space_group": "I4/mmm", "property": "spin–orbit splittings at the band edges", "method": {"name": "r²SCAN with spin–orbit coupling", "program": "dft", "known_error": "In our tests on 11 semiconductors with no atom heavier than tellurium, r²SCAN's split-off energies were typically 5% under the measured ones (in Carrier and Wei, arXiv:cond-mat/0403409), while its gaps are usually too narrow, and its spin splittings have had only one test against measurement (Sakano et al., arXiv:1205.3005)."}, "notes": ["The bands, and so the gap, were made self-consistent with spin–orbit coupling, with no atom moved.", "The crystal has an inversion, which with time reversal keeps every level twofold, so no band's spins are split.", "Coordinates of k are in the reciprocal axes of the conventional cell.", "The remaining notes are on the crystal's structure and ground state.", "The gap in r²SCAN is typically 20 to 30% too narrow, by our tests."], "structure": {"cell": {"a": 4.028, "c": 24.096}, "sites": [["La", "4e", 0, 0, 0.33], ["Hf", "4e", 0, 0, 0.0803], ["O", "2a", 0, 0, 0], ["O", "8g", 0, 0.5, 0.1019], ["S", "4e", 0, 0, 0.204]], "relaxed_in": "r²SCAN", "starting_structure": "a calculated one, made by putting other elements into a structure from the Materials Project or the Crystallography Open Database and relaxing it with the learned potential PET-OMat"}, "values": {"r²SCAN_gap_without_the_coupling_eV": 2.66, "r²SCAN_gap_with_the_coupling_eV": 2.6, "valence_top_at": "Γ", "conduction_bottom_at": "zone-boundary point k = (0, 0, 1)", "valence_split_off_energy_eV": 0.17, "valence_spin_splitting_meV": 0, "valence_spin_splitting_coefficient_α_eV_Å": 0, "conduction_spin_splitting_meV": 0, "conduction_spin_splitting_coefficient_α_eV_Å": 0}, "ground_state": {"method": "r²SCAN", "program": "dft", "energy_above_hull_meV_per_atom": 0, "magnetic_order": "none"}, "notes_on_the_results": {"notes": ["Without the coupling, the valence edge at Γ has three levels within 195 meV. With it, the second pair of levels there lies 96 meV lower than the first, and the third 289 meV lower. That fits one threefold level which the crystal field has split, with a split-off energy of 166 meV, though the levels' orbitals weren't examined.", "Without the coupling, the conduction edge isn't a threefold level that lies clear of the other bands, so it gets no split-off energy."]}, "run_times": {"this_property": ["r²SCAN+SOC single point with band energies (11 atoms, 49 k-points, with a search for the band edges over many further k-points): 12 s on 16 vCPUs (AMD EPYC)."]}}